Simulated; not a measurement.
{"material": "amorphous W₆₃Zr₂₉N₈", "family": "amorphous metals", "design": {"base": "W", "second": "Zr", "second_percent": 29, "third": "N", "third_percent": 8, "fourth": null, "fourth_percent": 0}, "nominal_atomic_percent": {"N": 8.0, "W": 63.0, "Zr": 29.0}, "method": "One cell of this glass, which learned potentials quenched from the melt and DFT then relaxed. One cell's values scatter about the glass's. Where there is nitrogen, springs keep its atoms from pairing while a cell is hot, so a real melt might lose that nitrogen as gas. So fast a quench leaves more disorder than a real glass has, and the composition may really crystallise or unmix. VASP then calculated the cells in r²SCAN at one k-point, without spin. A cell counts as relaxed if no force is over 0.15 eV/Å. For the moduli, our DFT code relaxed the atoms of this cell further, to a tolerance of 0.01 eV/Å, in r²SCAN at one k-point, at VASP's volume and with spin treated as in VASP. No atom moved by more than 0.02 Å. Our DFT code then relaxed the atoms again under each of six strains, at ±1%. A cell gives no moduli if an atom then moves by over 0.15 Å. One k-point is coarse for a metal, so a finer mesh could move the moduli either way. The moduli are Voigt's averages, an upper bound. Neighbours are counted within the mean of their solid-angle shells (but within 0.4 Å of the sum of their covalent radii for a pair with N), and their means are over the atoms. The mean bond length averages each kind of bond's median. The formation energy is from the elements' crystals and molecules, whose runs had their own cutoff and k-meshes, with no correction.", "check_against_measurements": {"summary": "Against measurements on amorphous metals, this method's mean error, and its root-mean-square error in a change, were: density 3% high and 9% (31 cases); Young's modulus 9% low and 17% (58 cases, and 2 with no value). Over amorphous materials of all sorts, they were 1% high and 2% for 50 bond lengths, and 1% high and 13% for 53 coordination numbers. No formation energy or thermal conductivity was compared. Magnetisations were compared almost only for alloys rich in Fe, Co and Ni. The spins start parallel, so a dilute alloy can keep a moment here and really be no ferromagnet, as Co₄₅Y₅₅ did, with 0.12 T. Moduli for which DFT relaxed the atoms under strain, as here, weren't compared with measurements. In those that were, a learned potential proposed how the atoms shift, which relaxes them less fully, and so gives stiffer values. So this record's method is probably further below measured moduli, on average, than that comparison shows.", "properties": {"density": {"bar": "missed, with an error in a change of 9%, against a bar of 5.5% and 80% for predicting no change", "least_change_taken_as_resolved": "10%"}, "Young's modulus": {"bar": "unchecked", "least_change_taken_as_resolved": "22%"}}}, "atoms_in_the_cell": {"N": 8, "W": 63, "Zr": 29}, "density_g_per_cm3": 13.684, "youngs_modulus_gpa": 143.247, "mean_coordination": 12.3, "mean_bond_length_angstrom": 2.945, "formation_energy_ev_per_atom": 0.099, "bulk_modulus_gpa": 195.102, "shear_modulus_gpa": 51.99, "failures": [], "structure_from_the_learned_potential": {"cubic_cell_side_angstrom": 12.056, "positions_angstrom": {"N": [[0.039, 2.439, 1.861], [5.675, 8.883, 9.638], [3.521, 11.67, 8.337], [0.664, 10.749, 0.548], [3.93, 3.753, 6.479], [11.264, 6.862, 2.384], [2.437, 2.356, 11.674], [10.815, 5.586, 10.678]], "W": [[5.977, 2.136, 10.841], [10.557, 0.869, 10.515], [7.812, 6.959, 0.203], [4.14, 10.646, 2.425], [7.671, 6.236, 2.709], [1.238, 6.311, 1.686], [5.346, 6.3, 0.973], [3.894, 9.96, 9.532], [2.743, 10.43, 0.113], [0.715, 1.513, 3.409], [3.426, 5.072, 2.267], [4.561, 10.763, 6.721], [8.539, 2.801, 10.917], [0.742, 5.914, 11.126], [0.761, 7.758, 6.757], [9.954, 6.544, 4.099], [8.993, 5.234, 9.656], [2.024, 4.679, 6.612], [6.647, 10.676, 9.714], [5.354, 0.549, 8.677], [6.178, 10.719, 4.552], [5.9, 3.515, 5.724], [10.179, 2.717, 8.474], [8.839, 10.483, 3.282], [9.219, 4.553, 6.689], [6.719, 11.413, 1.884], [7.942, 0.97, 3.943], [6.564, 4.926, 10.527], [8.033, 9.693, 0.177], [11.639, 5.622, 5.765], [6.794, 5.709, 7.921], [7.549, 4.297, 0.818], [5.166, 6.278, 3.846], [0.413, 1.188, 8.621], [2.148, 9.54, 4.992], [9.583, 8.284, 2.024], [8.917, 1.868, 6.258], [5.326, 11.772, 11.707], [2.451, 6.498, 4.647], [8.257, 0.729, 8.829], [4.593, 8.586, 4.738], [3.296, 8.174, 2.387], [10.779, 11.983, 7.395], [6.472, 8.664, 2.445], [7.293, 5.813, 5.343], [6.336, 0.925, 6.277], [1.488, 8.252, 9.688], [5.339, 1.243, 3.765], [6.886, 1.9, 1.353], [0.798, 0.103, 5.57], [0.445, 7.831, 3.74], [3.246, 8.17, 7.223], [3.329, 11.936, 4.665], [4.477, 5.919, 6.511], [5.836, 3.886, 3.015], [2.396, 5.934, 8.889], [4.384, 3.997, 8.571], [11.087, 3.543, 10.766], [11.278, 9.045, 8.259], [7.908, 8.395, 4.603], [2.984, 7.323, 11.849], [10.415, 0.466, 4.439], [8.124, 0.25, 11.571]], "Zr": [[1.282, 3.711, 0.803], [3.774, 1.459, 1.368], [1.675, 10.67, 7.642], [6.141, 8.461, 7.216], [8.353, 10.829, 6.462], [3.933, 4.232, 11.483], [0.316, 8.599, 0.726], [1.597, 3.33, 9.667], [0.171, 4.407, 3.468], [3.175, 1.611, 7.084], [0.393, 10.723, 10.356], [10.397, 7.736, 10.762], [11.893, 2.732, 6.092], [11.651, 5.619, 8.506], [3.064, 0.774, 10.272], [7.631, 7.901, 9.729], [10.331, 5.516, 0.952], [1.104, 10.849, 2.726], [4.736, 6.923, 9.634], [5.338, 8.984, 11.99], [10.441, 10.981, 0.809], [9.307, 7.403, 7.106], [8.871, 3.75, 3.75], [0.789, 0.91, 0.255], [7.175, 3.076, 8.259], [10.051, 2.03, 1.471], [3.111, 3.176, 4.375], [9.443, 10.447, 9.674], [11.018, 9.615, 5.228]]}}, "structure_relaxed_by_dft": {"cubic_cell_side_angstrom": 12.028, "positions_angstrom": {"N": [[11.16, 3.43, 2.296], [5.681, 8.947, 9.611], [3.492, 11.702, 8.188], [0.722, 10.696, 0.459], [4.045, 3.788, 6.465], [11.384, 6.709, 2.44], [2.443, 2.416, 11.706], [10.786, 5.533, 10.746]], "W": [[6.011, 2.091, 10.768], [10.437, 0.78, 10.465], [7.888, 6.902, 0.255], [4.125, 10.621, 2.739], [7.729, 6.071, 2.708], [1.43, 6.239, 1.586], [5.378, 6.329, 0.896], [3.845, 9.994, 9.469], [2.757, 10.296, 0.162], [0.306, 1.721, 3.149], [3.592, 5.082, 2.163], [4.166, 10.96, 6.151], [8.506, 2.732, 10.858], [0.77, 5.825, 11.124], [0.834, 7.702, 6.667], [10.015, 6.537, 4.131], [8.98, 5.215, 9.662], [2.105, 4.652, 6.65], [6.63, 10.761, 9.899], [5.299, 0.491, 8.587], [6.346, 10.647, 4.575], [5.964, 3.44, 5.629], [10.236, 2.739, 8.411], [8.716, 10.488, 3.187], [9.26, 4.509, 6.667], [6.619, 11.342, 1.882], [7.744, 1.046, 3.925], [6.526, 4.881, 10.457], [8.079, 9.567, 0.227], [11.567, 5.538, 5.919], [6.853, 5.744, 7.904], [7.571, 4.217, 0.808], [5.19, 6.242, 3.809], [0.415, 1.26, 8.792], [2.176, 9.577, 4.915], [9.608, 8.174, 2.085], [8.966, 1.823, 6.205], [5.136, 11.759, 11.759], [2.58, 6.582, 4.755], [8.207, 0.679, 8.762], [4.691, 8.552, 4.77], [3.185, 8.274, 2.37], [10.798, 11.917, 7.572], [6.51, 8.614, 2.438], [7.312, 5.746, 5.316], [6.466, 0.739, 6.318], [1.55, 8.184, 9.63], [5.058, 1.031, 4.031], [6.765, 1.871, 1.382], [0.449, 11.783, 5.562], [0.576, 7.815, 3.674], [3.285, 8.163, 7.185], [2.561, 0.491, 4.377], [4.54, 5.91, 6.549], [5.888, 3.8, 3.065], [2.446, 5.93, 8.861], [4.514, 3.841, 8.629], [11.062, 3.472, 10.765], [11.304, 9.127, 8.098], [7.899, 8.26, 4.591], [3.042, 7.33, 11.771], [10.364, 0.435, 4.314], [8.095, 0.162, 11.678]], "Zr": [[1.062, 3.533, 0.962], [3.713, 1.5, 1.432], [1.691, 10.622, 7.656], [6.096, 8.762, 7.262], [8.58, 10.78, 6.332], [3.879, 4.2, 11.471], [0.374, 8.505, 0.695], [1.632, 3.366, 9.694], [0.317, 4.693, 3.582], [3.192, 1.699, 6.988], [0.389, 10.627, 10.273], [10.399, 7.682, 10.811], [0.012, 2.572, 5.962], [11.656, 5.654, 8.571], [3.113, 0.861, 10.236], [7.618, 7.922, 9.739], [10.407, 5.302, 1.076], [1.026, 10.812, 2.636], [4.804, 6.928, 9.61], [5.348, 8.997, 11.96], [10.503, 10.857, 0.766], [9.319, 7.453, 7.146], [9.186, 3.616, 3.719], [0.801, 0.883, 0.064], [7.245, 3.06, 8.199], [9.93, 1.892, 1.33], [3.143, 3.367, 4.33], [9.357, 10.34, 9.631], [10.865, 9.409, 4.998]]}}, "run_times": ["tight r²SCAN relaxation in our DFT code, 6 runs (100 atoms): 53 to 212 s each on 16 vCPUs (AMD EPYC, Intel Xeon).", "r²SCAN relaxations in our DFT code at a strain of each sign, 24 runs (100 atoms): 76 to 304 s each on 16 vCPUs (AMD EPYC, Intel Xeon)."]}